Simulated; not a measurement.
{"formula": "RbTl2VCl5", "space_group": "Immm", "property": "magnetic ordering temperature, exchange couplings and magnons", "method": {"name": "r²SCAN+U+rVV10 (U = 1 eV on V) fit to collinear orders' energies, with a classical Monte Carlo", "program": "The DFT code and UppASD 6.0.2", "known_error": "On oxides and fluorides with a U it was mostly too low, and came within a quarter of the measured ordering temperature for 7 of 9 in our first test but only 1 of 11 in a second, where it gave 0.1 to 2 times the measured one, and it was far too high for a ferromagnetic iodide."}, "notes": ["The couplings are from the energies of collinear orders, with the relaxed crystal held. 14 runs were made, in cells of up to 36 atoms. The k-meshes have 10 to 30 points.", "The Curie–Weiss temperature is much rougher than an ordering temperature, and can have the wrong sign where couplings compete.", "A coupling's neighbours are the number of such pairs that an atom of its first site has, on average.", "With the same couplings, quantum spins S would have mean-field and Curie–Weiss temperatures (S + 1)/S times as large as these classical ones.", "With a U the couplings and magnons may still be too strong. Classical spins order too low, which can hide that in the temperature.", "The values leave out spin–orbit coupling.", "The remaining notes are on the crystal's structure and ground state.", "In our tests on five chlorides and bromides, the gap in r²SCAN with a U was up to 1.5 eV too narrow.", "With spin–orbit coupling a gap in r²SCAN+U+rVV10 is usually too narrow, so it needn't be nearer the real one than the gap without.", "r²SCAN+U+rVV10 can choose the wrong magnetic order, or give one to a crystal that really has none."], "caution": "Some of these results are doubtful; see the notes after them.", "values": {"neel_temperature_K": null, "mean_field_temperature_K": 90, "curie_weiss_temperature_K": -91, "model_keeps_the_order": true, "magnon_bandwidth_meV": 16, "fastest_magnon_speed_km_per_s": 11, "mean_spins_with_what_they_induce_μB": {"V": 3.0}, "chief_couplings": [{"pair": "V–V", "distance_Å": 4.84, "neighbours": 2, "spins": "opposed", "J_meV": -11.7}, {"pair": "V–V", "distance_Å": 8.67, "neighbours": 8, "spins": "half opposed", "J_meV": -0.02}]}, "structure": {"cell": {"a": 4.845, "b": 7.178, "c": 15.029}, "sites": [["Rb", "2a", 0, 0, 0], ["Tl", "4j", 0.5, 0, 0.2936], ["V", "2c", 0.5, 0.5, 0], ["Cl", "2d", 0.5, 0, 0.5], ["Cl", "8l", 0, 0.2446, 0.3811]], "relaxed_in": "r²SCAN+U+rVV10 (U = 1 eV on V)", "starting_structure": "a calculated one from the Alexandria database"}, "ground_state": {"method": "r²SCAN+U+rVV10", "program": "dft", "energy_above_hull_meV_per_atom": 41, "magnetic_order": "antiferromagnetic"}, "notes_on_the_results": {"notes": ["They are fitted to E = −Σ J e·e over pairs of unit vectors, so a positive J favours parallel spins. There are 4 couplings, out to 8.7 Å, which take in those of longer bonds. Of the couplings, 2 are too small to tell from none, and taken as none. The fit misses the energies by 0.06 meV per spin, where those energies span 24 meV per spin.", "All of one atom's couplings add up to: V +23.4 meV. In such a sum each counts as positive where it favours this order. In the model, parallel spins lie 23 meV per spin above this order, with the structure held.", "In the model this order is stable against every small turn, so no spiral, canting or other order lies lower.", "In a classical Monte Carlo (UppASD) it orders at 3.1 K, against 90 K in mean field. Its couplings of over a twentieth of the strongest join the spins only into chains. The Monte Carlo's figure then rests on what little holds the order together, and on the shape of the sample that was simulated, so it isn't given as a value. Whether and where the real crystal orders would also depend on quantum fluctuations and on the anisotropy, which is left out.", "The magnons are from linear spin-wave theory without anisotropy. The long waves' speed in the slowest direction couldn't be settled."]}, "run_times": {"this_property": ["r²SCAN+U+rVV10 single point, 12 runs (spin-polarised): from 6 s (18 atoms, 25 k-points) to 49 s (36 atoms, 12 k-points) on 16 vCPUs (Intel Xeon), summing to 4.2 min.", "r²SCAN+U+rVV10 single point, 2 runs (18 atoms, 24 k-points, spin-polarised): 23 to 29 s each on 4 vCPUs (Intel Xeon).", "UppASD, classical Heisenberg Monte Carlo temperature scan with the model's ground state and spin waves (2 spins and 10 couplings per cell, supercells of some thousands of spins): 20 s on 16 vCPUs (AMD EPYC).", "Together these used 77 vCPU-minutes."]}}